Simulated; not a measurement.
{"what": "Modifying a surface, as before an etch: added HF, on fluorinated rutile SnO₂(110), with 4.7 terminal F and 4.7 bridging F per nm²", "coverage": "6 HF molecules in the cell, which is 4.7 per nm², or 1 for each (1×1) cell of the unreconstructed face", "series": "The coverage changes, through 1, 2, 4, 6 and 8 in the cell.", "method": "Plane-wave PAW DFT in our DFT code, with a smooth cutoff centred on 570 eV, a Γ-centred 2×2 mesh, a dipole correction, and Gaussian smearing of 0.02 eV, extrapolated to zero. Slabs and gases were relaxed in r²SCAN+rVV10. RPBE, rev-vdW-DF2 and HSE06 are single points on the r²SCAN+rVV10 structures and lattice, and of those only rev-vdW-DF2 has dispersion. The cell keeps the untreated lattice, so a modified layer can be strained. Energies have no zero-point, thermal or spin–orbit terms, and none is a barrier. Each slab's energy had a search for lower electronic states, spin-polarised ones included (a lighter one in HSE06). Each gas is the lowest of a few shapes, in each functional's own lowest spin, which needn't be the measured ground state.", "starting_surface": "Sn₄₈F₂₄O₈₄, over 128.8 Å². The slab was cut from the bulk crystal, with 4 trilayers, of which the lowest 2 are held. Some of the top layer's O were each exchanged for two F, at places that were sought with the learned potential PET-MAD and ranked in r²SCAN+rVV10. Its back has the same ending, which is held too. Binding on this face changes with the number of layers. On the bare slab, split water is bound about 0.1 eV (6%) more weakly than with five or six.", "search": "Basin hopping with short anneals, on the learned potentials PET-MAD-XS and PET-MAD-S (1.6), which have no spin, tried 16,016 structures, with the added atoms on the surface, in its bonds and beneath it. From the lowest, 400 more were tried on another learned potential. The surface's own atoms could move, but none was added or lost. A structure didn't count if a molecule had come off (but for a hydride that hydrogen bonds hold), if two like added atoms had bonded, if one lay among the held atoms, or if it stood over 6 Å above the starting top. DFT calculated 20 of them and relaxed 17, with PET-MAD-S choosing the optimiser's steps. The lowest in this cell needn't be the real surface's form, nor one that it can reach.", "known_errors": "This surface's values haven't been checked against measurements. On elemental metals, r²SCAN+rVV10 overbound 14 measured adatoms by a mean 12% of their bonds (0.41 eV), and RPBE erred by 5%. Against nine measured enthalpies of reactions among main-group gases, the bare electronic energies were off by a mean 2% (0.16 eV) in r²SCAN+rVV10, 8% in RPBE, 5% in rev-vdW-DF2 and 2% in HSE06. Against four of tungsten's fluorides, which also lack spin–orbit coupling, r²SCAN+rVV10 overbound by a mean 7% (0.9 eV). Removal energies haven't been checked against measurements, and aren't etch rates. They can jump by several eV between coverages, with how well the hole heals. Of about 1,600 whose remaining atoms another calculation also reached, a fifth were over 10% lower with the rest in its lowest known form. RPBE's removal energies can be far below the others'. In one test each on Si, TiN and HfO₂, relaxing the slabs in RPBE at its own volume raised them by 1, 5 and 19% (up to 0.65 eV), which closed under a fifth of that difference. A second search, twice as hard and from another seed, ended over 0.05 eV a cell above or below the first in 3 of 78 plain overlayers, and in 33 of 76 rebuilt layers. Those 33 differed by a median 3% of the mean reaction energy (0.04 eV), and four by over 10%. On the same structures and one k-point, VASP differed from our DFT code by a mean 0.7% in both 173 reaction energies (0.01 eV) and 100 removal energies (0.03 eV). Lower structures can still have been missed. A rebuilt layer's shift of levels depends on the structure that its search ended in, which all the methods share. In 76 such layers a second search moved it by a mean 22% (0.24 eV) in r²SCAN+rVV10, and by up to 2 eV, with a change of sign. It moved 78 plain overlayers' shifts by a mean 4%, and seven of those by 0.05 to 0.5 eV.", "lowest_structure_in_r²SCAN+rVV10": "Back bonds broken in the cell: 7 (1 of them to the starting surface's bridging OH, NHₓ or F). Added atoms that lie beneath a neighbour, other than H on N, O or a halogen: 1. Atoms other than H, N, O, S and halogens that lie over 1.2 Å from the starting places that they best match: 1 Sn (up to 3.9 Å; 1 lifted by over 1.5 Å, and at most 3.4). Still whole: 3 of the 6 HF. New bonds among the surface's own atoms: 1 Sn–O and 1 Sn–F.", "reaction_energies_eV (negative is downhill)": [{"reaction": "HF(g) → HF(surface, split or whole)", "mean_from_the_starting_surface": {"r²SCAN+rVV10": -0.56, "RPBE": -0.27, "rev-vdW-DF2": -0.47, "HSE06": -0.41}, "methods_on_its_sign": "they agree", "mean_from_4_to_6_in_the_cell": {"r²SCAN+rVV10": -0.54, "RPBE": -0.21, "rev-vdW-DF2": -0.45, "HSE06": -0.4}}], "taking_off_an_atom": {"about": "The energy to take one atom of the surface into the gas, alone or with ligands from within 5 Å. PET-MAD-S ranked up to 12 unlike atoms that have enough within that reach, mostly with only their own and the nearest others, and DFT relaxed what the easiest of those left behind. That had no further search, so each value is an upper bound on its reaction's energy in this cell. A lone atom was taken from a modified site. Bonds and moves are net changes, since a like atom can drop into the hole. Only these products were tried.", "from_this_surface": [{"leaves_as": "SnF₄(g)", "its_unpaired_electrons_in_r²SCAN+rVV10": 0, "energy_eV": {"r²SCAN+rVV10": 1.67, "RPBE": 0.37, "rev-vdW-DF2": 1.21, "HSE06": 0.99}, "methods_on_the_sign": "they agree", "bonds_cut": {"Sn–F": 2, "F–H": 1}, "net_bonds_gained_by_the_rest": {"F–H": 1}, "its_ligands": "It had 4 of its 4 ligands already.", "atoms_tried": 4, "largest_move_of_the_rest_Å": 1.93}, {"leaves_as": "H₂O(g)", "its_unpaired_electrons_in_r²SCAN+rVV10": 0, "energy_eV": {"r²SCAN+rVV10": 1.04, "RPBE": 0.54, "rev-vdW-DF2": 0.96, "HSE06": 0.91}, "methods_on_the_sign": "they agree", "bonds_cut": {"Sn–O": 2, "F–H": 1}, "net_bonds_gained_by_the_rest": {"Sn–F": 2}, "its_ligands": "It had 1 of its 2 ligands, and took 1 from other atoms.", "atoms_tried": 1, "largest_move_of_the_rest_Å": 2.61}]}, "the_modified_layer": {"about": "All in r²SCAN+rVV10, as means over each group. For the surface's own atoms, two numbers are the values before and after the modification. Bonds are judged by distance. A back bond joins two of the starting surface's atoms, other than H and terminal groups, and counts as broken once it's 25% longer or another atom has gone into it. ICOHP (more negative for a stronger covalent bond, and not a bond energy) and the bond order ICOBI come from our DFT code's own, still provisional projection, and compare only between bonds of the same elements. Bader's charges are left out where their basins are in doubt. Löwdin's depend on the projection, and show only trends. The starting surface already has atoms like the added ones, so which count as added, here and in the structure, goes only by matching their places, and differs from the net change. That also counts any contact that has only slipped across our limit for a bond, with hardly a move.", "added_atoms": [{"atoms": "2 F, bonded to 1 H", "height_over_those_Å": 0.03, "Bader_charge_e": -0.77, "Löwdin_charge_e": -0.44, "F–H": {"length_Å": 0.979, "ICOHP_eV": -8.51, "ICOBI": 0.58}}, {"atoms": "2 F, bonded to 1 Sn", "height_over_those_Å": 0.95, "Bader_charge_e": -0.71, "Löwdin_charge_e": -0.52, "F–Sn": {"length_Å": 1.92, "range_Å": [1.89, 1.95], "ICOHP_eV": -5.78, "ICOBI": 0.57}}, {"atoms": "1 F, bonded to 1 Sn, with at least one of those over 0.6 Å above it", "height_over_those_Å": -0.85, "Bader_charge_e": -0.73, "Löwdin_charge_e": -0.54, "F–Sn": {"length_Å": 1.921, "ICOHP_eV": -5.66, "ICOBI": 0.55}}, {"atoms": "1 F, bonded to 1 H and 1 Sn", "height_over_those_Å": 0.85, "Bader_charge_e": -0.74, "Löwdin_charge_e": -0.41, "F–Sn": {"length_Å": 2.112, "ICOHP_eV": -3.38, "ICOBI": 0.31}, "F–H": {"length_Å": 1.027, "ICOHP_eV": -7.51, "ICOBI": 0.5}}, {"atoms": "3 H, bonded to 1 O", "height_over_those_Å": 0.82, "Bader_charge_e": 0.68, "Löwdin_charge_e": 0.43, "H–O": {"length_Å": 0.995, "ICOHP_eV": -9.01, "ICOBI": 0.7}}, {"atoms": "3 H, bonded to 1 F", "height_over_those_Å": -0.21, "Bader_charge_e": 0.76, "Löwdin_charge_e": 0.49, "H–F": {"length_Å": 0.995, "range_Å": [0.96, 1.03], "ICOHP_eV": -8.18, "ICOBI": 0.55}}], "net_change_in_the_count_of_F_atoms, by_their_bonds_to_atoms_other_than_H": {"F with 0": 2, "F with 1": 3, "F with 2": 1}, "lowest_and_highest_added_atom_over_the_starting_top_Å": [-3.17, 2.62], "mean_distance_to_the_nearest_like_added_atom_Å": {"H": 2.5, "F": 2.52}, "the_surface's_atoms": [{"atoms": "3 O, bonded to 1 H of the added atoms", "rise_Å": 0.49, "Bader_charge_e": [-1.3, -1.29], "change_of_Löwdin_charge_e": 0.09, "back_bonds_an_atom": {"before": 3.0, "kept": 1.7, "broken": 1.3, "new": {"Sn": 0.3}}, "kept_back_bonds": {"to": "Sn", "length_Å": [2.047, 2.067], "ICOHP_eV": [-4.96, -4.58], "ICOBI": [0.526, 0.481]}}, {"atoms": "1 lifted Sn, bonded to 4 F of the added atoms", "rise_Å": 3.39, "Bader_charge_e": [2.65, 2.82], "change_of_Löwdin_charge_e": 0.28, "back_bonds_an_atom": {"before": 5.0, "kept": 0.0, "broken": 5.0}}], "broken_back_bonds_in_the_cell": 7, "held_by_hydrogen_bonds_alone": {"HF": 2}}, "levels_eV": {"about": "The edges are the highest filled and lowest empty levels on the mesh, from the vacuum over the top face. The whole slab's are often states of its untreated back, so the upper half's take only levels with a third or more of their weight above about the starting slab's middle, and can jump by 1 eV or more as a level crosses that share. They are a thin slab's, which may be surface states, and aren't the bulk's ionisation energy or electron affinity.", "edges": {"r²SCAN+rVV10": {"before": {"whole_slab": [-9.94, -7.77], "upper_half": [-9.94, -7.77]}, "after": {"whole_slab": [-9.46, -7.42], "upper_half": [-9.46, -7.42]}}, "HSE06": {"before": {"whole_slab": [-10.94, -7.65], "upper_half": [-10.94, -7.65]}, "after": {"whole_slab": [-10.42, -7.29], "upper_half": [-10.42, -7.29]}}}, "rise_of_the_vacuum_level_over_the_held_atoms'_potential": {"r²SCAN+rVV10": -0.32, "RPBE": -0.28, "rev-vdW-DF2": -0.3, "HSE06": -0.32}}, "other_structures": {"others_that_r²SCAN+rVV10_relaxed_to_within_0.01_to_0.2_eV_a_cell": 5, "some_with_other_sites_or_bonds (which needn't be the next lowest)": [{"r²SCAN+rVV10_energy_above_this_one_eV_a_cell": 0.07, "added_atoms": "3 F bonded to 1 Sn; 3 H bonded to 1 F; 3 H bonded to 1 O; 2 F bonded to 1 H; 1 F bonded to 1 H and 1 Sn. Broken bonds of the surface's own: 7. New ones: 2."}, {"r²SCAN+rVV10_energy_above_this_one_eV_a_cell": 0.18, "added_atoms": "6 H bonded to 1 F; 4 F bonded to 1 H; 2 F bonded to 1 H and 1 Sn. Broken bonds of the surface's own: 0."}]}, "structure": {"about": "Relaxed in r²SCAN+rVV10, in Cartesian Å, and without its 84 deepest atoms.", "cell": [[11.709, 0.0, 0.0], [4.018, 10.997, 0.0], [0.0, 0.0, 34.0]], "added": ["F 8.14 10.87 18.67", "F 6.47 2.06 18.52", "F 10.92 10.31 18.46", "H 7.33 10.60 18.09", "H 7.00 3.33 17.84", "F 7.25 4.14 17.39", "F 6.29 10.31 17.36", "H 6.27 9.45 16.84", "F 4.53 1.70 16.69", "H 8.02 5.02 16.14", "H 10.10 9.84 15.05", "H 8.29 10.50 12.88"], "others": ["Sn 5.79 0.52 17.54", "F 9.27 10.08 16.27", "F 7.20 0.99 16.09", "F 6.12 8.32 16.07", "F 3.35 6.47 16.06", "F 12.38 4.57 16.05", "F 9.69 2.82 16.04", "F 13.16 9.09 15.30", "O 7.88 5.51 15.30", "F 10.46 7.31 15.30", "F 5.24 3.80 15.29", "F 11.63 0.02 15.28", "F 2.50 1.90 15.26", "O 10.75 9.89 14.27", "Sn 3.35 6.41 14.16", "Sn 12.46 4.51 14.16", "Sn 9.77 2.72 14.14", "Sn 5.91 8.38 14.11", "O 9.16 0.73 14.09", "O 2.82 4.40 14.07", "F 7.98 7.94 14.06", "O 3.84 8.46 14.06", "O 5.42 6.35 14.06", "Sn 7.08 0.96 14.06", "O 12.96 6.55 14.05", "O 11.84 2.52 14.04", "Sn 3.97 2.71 14.03", "O 6.44 10.27 14.02", "O 7.69 2.93 14.01", "O 10.39 4.70 14.00", "Sn 9.23 6.31 13.98", "Sn 11.82 8.19 13.97", "Sn 6.55 4.64 13.97", "O 5.12 1.14 13.97", "Sn 14.38 10.10 13.96", "Sn 1.32 0.88 13.92", "O 10.45 7.35 12.73", "O 5.22 3.75 12.71", "O 13.06 9.18 12.71", "O 2.62 1.87 12.70", "O 7.87 5.53 12.69", "O 11.63 0.03 12.68", "O 3.32 6.42 12.07", "O 12.43 4.56 12.07", "O 9.78 2.73 12.05", "O 5.96 8.24 12.04", "O 8.57 10.07 12.04", "O 7.20 0.86 12.02", "Sn 11.10 3.67 10.78", "Sn 13.71 5.50 10.77", "Sn 4.62 7.33 10.77", "Sn 8.48 1.84 10.75", "Sn 7.22 9.17 10.74", "Sn 5.85 0.02 10.73", "O 12.53 7.19 10.71", "O 9.92 5.36 10.70", "O 3.44 9.02 10.70", "O 6.07 10.86 10.70", "O 7.30 3.52 10.69", "O 4.68 1.70 10.68", "O 11.03 9.32 10.68", "O 8.42 7.50 10.67", "O 12.27 1.99 10.67", "O 5.81 5.67 10.67", "O 3.19 3.83 10.66", "Sn 5.24 3.68 10.66", "O 9.64 0.15 10.65", "Sn 2.62 1.85 10.65", "Sn 10.47 7.34 10.64", "Sn 7.86 5.51 10.64", "Sn 13.09 9.17 10.64", "Sn 11.69 0.01 10.63"]}, "run_times": ["r²SCAN+rVV10 relaxation of the starting surface in our DFT code, with other functionals' single points (156 atoms): 1,119 s on 16 vCPUs (AMD EPYC).", "r²SCAN+rVV10 relaxations of a gas in our DFT code, with other functionals' single points, 3 runs (2 to 5 atoms): 247 to 1,851 s each on 8 vCPUs (AMD EPYC, Intel Xeon).", "relaxations with the treatment undone, on the learned potential PET-MAD-S (1.6): 71 s on 16 vCPUs (Intel Xeon).", "HSE06 single points in our DFT code, from r²SCAN+rVV10's states, 2 runs (156 to 168 atoms): 3,916 to 10,133 s each on 32 vCPUs (Intel Xeon).", "basin hopping on the learned potentials PET-MAD-XS and PET-MAD-S (1.6), 2 runs (168 atoms): 5,495 to 11,736 s each on 16 vCPUs (AMD EPYC, Intel Xeon).", "random changes to structures, with no calculation, 2 runs: 9 to 12 s each on 4 vCPUs (AMD EPYC).", "relaxations with a learned potential, and not DFT, 2 runs (168 atoms): 50 to 61 s each on one shared H100.", "r²SCAN+rVV10 relaxations of a coverage's candidates in our DFT code, with other functionals' single points (168 atoms): 6,732 s on 16 vCPUs (AMD EPYC).", "r²SCAN+rVV10 relaxations of the surfaces that products leave behind, in our DFT code, with other functionals' single points (165 atoms): 4,158 s on 16 vCPUs (Intel Xeon)."]}